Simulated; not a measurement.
{"formula": "NaTlBaO3", "space_group": "C2/c", "property": "spin–orbit splittings at the band edges", "method": {"name": "r²SCAN with spin–orbit coupling", "program": "dft", "known_error": "In our tests on 11 semiconductors with no atom heavier than tellurium, r²SCAN's split-off energies were typically 5% under the measured ones (in Carrier and Wei, arXiv:cond-mat/0403409), while its gaps are usually too narrow, and its spin splittings have had only one test against measurement (Sakano et al., arXiv:1205.3005)."}, "notes": ["The bands, and so the gap, were made self-consistent with spin–orbit coupling, with no atom moved.", "The crystal has an inversion, which with time reversal keeps every level twofold, so no band's spins are split.", "Coordinates of k are in the reciprocal axes of the conventional cell.", "The remaining notes are on the crystal's structure and ground state.", "The gap in r²SCAN is typically 20 to 30% too narrow, by our tests."], "values": {"r²SCAN_gap_without_the_coupling_eV": 1.58, "r²SCAN_gap_with_the_coupling_eV": 1.57, "valence_top_at": "near k = (0.17, 0, 0.02)", "conduction_bottom_at": "Γ", "valence_spin_splitting_meV": 0, "valence_spin_splitting_coefficient_α_eV_Å": 0, "conduction_spin_splitting_meV": 0, "conduction_spin_splitting_coefficient_α_eV_Å": 0}, "structure": {"cell": {"a": 5.832, "b": 11.753, "c": 5.885, "beta": 104.46}, "sites": [["Na", "4e", 0, 0.0616, 0.25], ["Tl", "4e", 0, 0.4391, 0.25], ["Ba", "4e", 0, 0.7536, 0.25], ["O", "4e", 0, 0.2566, 0.25], ["O", "8f", 0.2345, 0.4373, 0.99]], "relaxed_in": "r²SCAN", "starting_structure": "a calculated one from the Alexandria database"}, "ground_state": {"method": "r²SCAN", "program": "dft", "energy_above_hull_meV_per_atom": 0, "magnetic_order": "none"}, "notes_on_the_results": {"notes": ["Without the coupling, neither edge is a threefold level that lies clear of the other bands, so no split-off energy is given."]}, "run_times": {"this_property": ["r²SCAN+SOC single point with band energies (12 atoms, 48 k-points, with a search for the band edges over many further k-points): 25 s on 16 vCPUs (Intel Xeon)."]}}